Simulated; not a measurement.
{"formula": "Co4Al3Si", "space_group": "P4/mmm", "property": "phonon-limited electrical resistivity", "method": {"name": "Harmonic phonons and their coupling to each spin's electrons by linear response in PBEsol, without spin–orbit coupling, and then the Boltzmann equation with the spins held in the ground state's order, whose result our own script scales to the converged plasma energies", "program": "dft", "known_error": "It leaves out magnons and disorder of the spins, and in our tests it gave 0.24 to 0.79 times the measured resistivities of seven magnets that are ordered at 300 K, and Fe's current a polarisation of 21%, against 77% measured in a film (arXiv:2412.20531)."}, "notes": ["The mesh of phonons stands for a supercell 11 Å wide.", "The resistivity that is given without an axis is the inverse of the conductivity's mean over directions, any mean free path is a mean too, and each plasma energy a root mean square.", "Magnons and disorder of the spins are left out. They add to the resistivity and mix the two spins' currents, the more so the nearer the ordering temperature is, which isn't calculated here.", "A magnet's phonons are interpolated plainly, with no correction from the mesh for the Fermi surface, which can put λ a fifth or more off.", "These numbers are for spins that are held in order, which can itself make directions differ. If the real crystal orders only below 300 K, or not at all, then at 300 K its current isn't polarised, and any disordered moments may scatter more than the phonons do.", "It's in PBEsol since we don't run r²SCAN's linear response on magnets.", "The remaining notes are on the crystal's structure and ground state.", "r²SCAN puts the magnetic metals Cr, Fe and Co too low in energy beside many of their compounds, so one that has been made can seem unstable, most of all where that element is among its competing phases.", "r²SCAN can give a metal moments that are too large, or that the real one lacks, and can choose the wrong order."], "caution": "Some of these results are doubtful; see the notes after them.", "structure": {"cell": {"a": 2.798, "c": 11.334}, "sites": [["Co", "2g", 0, 0, 0.1271], ["Co", "2g", 0, 0, 0.3852], ["Al", "1c", 0.5, 0.5, 0], ["Al", "2h", 0.5, 0.5, 0.2524], ["Si", "1d", 0.5, 0.5, 0.5]], "relaxed_in": "r²SCAN", "starting_structure": "a calculated one from the Alexandria database"}, "values": {"resistivity_300K_microohm_cm": 7.0, "resistivity_by_axis_300K_microohm_cm": {"a": 6.9, "c": 7.2}, "current_weighted_mean_free_path_300K_nm": 53, "currents_spin_polarisation_towards_the_majority_percent": -45, "largest_size_of_that_polarisation_along_any_direction_percent": 52, "carriers_by_spin": {"majority": {"plasma_energy_eV": 3.3, "states_at_fermi_level_per_eV_per_atom": 0.29, "electron_phonon_coupling_lambda": 0.27, "transport_electron_phonon_coupling": 0.29}, "minority": {"plasma_energy_eV": 2.3, "states_at_fermi_level_per_eV_per_atom": 0.18, "electron_phonon_coupling_lambda": 0.053, "transport_electron_phonon_coupling": 0.053}}}, "ground_state": {"method": "r²SCAN", "program": "dft", "energy_above_hull_meV_per_atom": 13, "magnetic_order": "ferromagnetic"}, "notes_on_the_results": {"notes": ["The values aren't for the structure given, but for the one to which it relaxes again in PBEsol, where its volume is 0.4% smaller. The moments within its atoms' spheres are 39% below the ground state's, and its net moment is 1.13 μB per formula unit, against the ground state's 1.57.", "The current is shared between the spins by Ziman's formula, as if only phonons scattered, and no collision flipped a spin. Its polarisation is then −45% in the mean over directions, and runs from −52% to −32% with the direction.", "Any mean free path isn't scaled to the converged plasma energies, and its convergence wasn't checked. With an eighth of the points on the mesh for the Fermi surface, the resistivity differs by up to 5%. For any spin that carries much of the current, the full mesh's density of states is within 3% of the converged one. The phonons' own mesh wasn't refined. At q = (0, 0, 0.5), q = (0.5, 0, 0.5) and q = (0.5, 0.5, 0.5) in the reciprocal axes of the cell that is given, where a distortion would double the primitive cell, the phonons are merely interpolated, so an instability there could be missed."]}, "run_times": {"this_property": ["PBEsol single point, 2 runs (8 atoms, spin-polarised): 3 s (98 k-points) and 7 s (972 k-points) on 4 vCPUs (AMD EPYC).", "PBEsol relaxation (8 atoms, 400 k-points, spin-polarised, 6 steps): 20 s on 4 vCPUs (Intel Xeon).", "PBEsol DFPT electron–phonon coupling with its ground state and Boltzmann resistivity (8 atoms, 432 k-points, 16-point q-mesh, 8,192-point fine k- and q-mesh, spin-polarised): 18 min on 60 vCPUs (Intel Xeon).", "Together these used 18 vCPU-hours."]}}